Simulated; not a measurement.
{"material": "amorphous SiO₂/largely crystalline HfO₂ with an oxide layer of 50% Be and 50% P", "family": "dipole layers between amorphous silica and largely crystalline hafnia", "design": {"dopant": "Be", "codopant": "P", "share": 50}, "added_cations_1e14_per_cm2": {"Be": 3.63, "P": 3.63}, "method": "Learned potentials made this structure. NEP89 quenched the two films, and PET-MAD relaxed them, and then, with every mass set to 25 u, melted the middle of the stack at 5000 K, held it at 3200 K for 4.5 ps, cooled it to 1400 K in 9 ps and then to 100 K, and relaxed it. r²SCAN at 500 eV (PAW, Γ point, dipole correction) then relaxed it for up to 12 steps, towards 0.12 eV/Å. Atoms tagged 0 stayed where the potentials put them, and those tagged 2 moved as one body. The undoped stacks' and crystalline oxides' values were calculated beforehand in the DFT code, with the same PAW files. A threshold shift is the vacuum step of a blank, which is the same stack with a layer of HfO₂, less this stack's. In trials with P alone, no chain of bonds joined the silica to the hafnia in 3 of 16 cells. The shift of such a cell is that of two separate faces with the oxide between them, and not of a bonded gate stack.", "check_against_measurements": "This method missed its check: for six elements, differences between mean shifts were 0.32 V off, where 0.25 was allowed and predicting no change gives 0.44. That supports a large change's direction, and not its size. The other quantities are unchecked. No measured shift was compared for Be. No measured shift was compared for P.", "limits": "There is no silicon channel, gate metal or fixed charge, and the layer was put at the interface by hand. The potentials have no explicit long-range electrostatics. PET-MAD's energies favour large dipoles more than r²SCAN's do, so it probably exaggerates differences between layers. The slab's free faces can set its gap. The melt's height is fixed by an assumed volume for each oxide, which the added thickness mostly repeats.", "note": "This is one small glass. Its step scatters from glass to glass by 0.6 to 1.2 V, depending on the layer, so only the mean of many is a prediction. A state's shares are as the DFT code divides it among the atoms, and another division would give other shares.", "zero_of_the_shifts": "The blank only adds HfO₂ to HfO₂, which should shift nothing, yet its vacuum step lies 0.26 ± 0.05 V from that of the stack with no layer, for an unknown cause. So the zero of these shifts is unsure by about that much, and those from the blank were mostly more negative than the measured ones. This layer's mean shift is negative from the blank and positive from the stack with no layer, so the calculation doesn't show which way it moves a threshold.", "threshold_shift_of_all_cells_V": {"mean": -0.254, "standard_error": 0.106, "cells": 126, "mean_from_the_stack_with_no_layer": 0.026}, "r2SCAN": {"vacuum_step_hafnia_less_silica_eV": 0.888, "slab_gap_eV": 3.484, "highest_filled_state_shares": {"O": 0.95, "Si": 0.0, "Hf": 0.05, "P": 0.0, "Be": 0.0}, "lowest_empty_state_shares": {"O": 0.73, "Si": 0.26, "Hf": 0.0, "P": 0.0, "Be": 0.0}, "threshold_shift_V": -2.794, "largest_force_left_eV_per_angstrom": 0.08, "dopants": {"Be": {"effective_coordination_number": 3.28, "oxygen_bond_angstrom": 1.606, "share_of_its_oxygens_on_Si": 0.43, "share_of_its_oxygens_on_Hf": 0.36}, "P": {"effective_coordination_number": 3.93, "oxygen_bond_angstrom": 1.537, "share_of_its_oxygens_on_Si": 0.31, "share_of_its_oxygens_on_Hf": 0.44}}, "Si_O_Si_bridges": 42, "oxygens_on_one_Si": 11, "O_O_bonds": 0}, "structure_from_the_learned_potentials": {"cell_angstrom": [10.5, 10.5, 29.0], "elements": "O O O O O Si O Si O O O O Si O Si O Si O Si O O O O Si O Si Si Si O Si O O O Si O Si Si O Si Si O O Si O O Si O Si O O O O O O O Si Si O O O O Si O O O O O O Si O O Si O Hf O O O O Hf Hf O O Hf O O Hf O O Hf O Hf O O O O O Hf O Hf O O O O O O O Hf O O O Hf Hf Hf O O Hf O Hf Hf O O O Hf Hf Hf O O O O O O Hf Hf Hf O O Hf O O O O O O Hf O P O O O O Be O O O Be Be O O O O O P P Be P O", "tags": "0001011101010110011000000001011011100000001011011100110001011111101111011222212112112211212122221211222212212112211212122211112221121112111112121111111111111111111111", "positions_angstrom": [[1.98, 3.914, 7.939], [7.871, 2.614, 8.057], [5.545, 5.747, 6.561], [5.366, 8.151, 10.441], [4.013, 0.08, 5.981], [1.181, 1.758, 12.143], [3.131, 6.87, 10.878], [10.345, 4.444, 11.294], [9.98, 6.447, 5.179], [7.464, 3.279, 12.812], [4.756, 4.007, 8.329], [5.519, 1.869, 9.946], [0.583, 4.335, 8.669], [7.005, 10.02, 9.618], [3.895, 8.304, 11.079], [0.914, 9.46, 8.919], [7.845, 2.907, 6.442], [0.31, 2.951, 11.533], [2.102, 10.442, 9.558], [8.814, 4.104, 5.921], [8.344, 1.584, 5.607], [6.611, 7.559, 8.238], [1.002, 4.284, 5.526], [5.262, 9.753, 6.597], [1.362, 9.98, 6.405], [8.335, 0.04, 6.129], [10.143, 5.045, 6.02], [9.797, 0.496, 14.314], [5.351, 8.254, 5.974], [6.182, 6.23, 13.12], [8.22, 1.005, 14.168], [2.798, 0.661, 8.233], [10.122, 5.32, 12.547], [6.759, 0.872, 10.513], [2.203, 2.523, 13.228], [9.176, 7.733, 5.818], [5.084, 4.227, 6.759], [10.095, 8.07, 7.115], [2.203, 3.553, 6.351], [0.196, 9.522, 7.47], [6.27, 3.27, 6.191], [4.989, 9.603, 8.184], [2.434, 4.002, 13.896], [9.394, 0.018, 7.384], [8.213, 1.649, 10.37], [5.095, 3.453, 9.816], [2.123, 1.965, 6.046], [3.542, 5.438, 11.516], [0.838, 7.451, 13.261], [6.379, 4.21, 10.441], [6.756, 10.362, 6.468], [8.835, 9.25, 5.2], [4.107, 8.835, 12.635], [6.536, 0.488, 12.016], [10.26, 2.956, 8.842], [2.582, 0.539, 6.633], [6.294, 7.138, 6.691], [3.096, 9.424, 10.298], [7.734, 7.048, 6.01], [4.844, 5.811, 12.367], [8.801, 4.143, 10.547], [7.455, 4.308, 11.641], [7.425, 5.842, 12.184], [2.366, 5.075, 12.602], [1.733, 0.98, 10.796], [10.331, 5.324, 7.622], [3.817, 4.077, 10.671], [0.735, 5.07, 10.089], [8.76, 2.76, 9.386], [6.109, 5.442, 14.514], [3.7, 4.014, 5.943], [6.041, 8.813, 9.131], [7.175, 0.303, 18.367], [1.819, 7.266, 22.293], [5.317, 0.583, 23.821], [0.069, 0.896, 21.994], [5.316, 3.39, 23.758], [3.43, 10.483, 16.588], [8.82, 2.015, 22.288], [3.485, 2.95, 19.362], [3.229, 0.348, 19.086], [1.817, 0.583, 23.816], [4.99, 6.172, 18.531], [10.22, 1.187, 18.292], [5.32, 8.643, 23.767], [5.32, 7.267, 22.297], [1.921, 2.598, 17.876], [5.373, 9.882, 19.736], [3.57, 9.931, 23.392], [1.882, 7.756, 20.173], [0.07, 9.933, 23.39], [10.105, 7.202, 15.362], [3.568, 0.897, 22.0], [8.819, 5.83, 23.818], [5.314, 5.829, 23.82], [7.073, 8.675, 21.815], [1.433, 0.789, 17.231], [0.068, 6.149, 21.998], [7.178, 9.011, 19.609], [5.102, 7.338, 20.2], [1.817, 5.829, 23.814], [3.568, 6.15, 21.998], [1.815, 3.39, 23.753], [7.068, 6.151, 22.005], [4.703, 2.384, 17.8], [3.562, 3.419, 21.803], [0.066, 4.679, 23.383], [4.054, 8.005, 18.0], [0.068, 8.67, 21.812], [6.569, 5.026, 19.153], [0.024, 2.894, 19.297], [3.565, 4.68, 23.384], [5.317, 2.015, 22.291], [8.75, 1.922, 20.088], [10.278, 6.754, 18.188], [7.07, 9.933, 23.396], [5.382, 2.329, 20.177], [1.817, 2.015, 22.285], [8.338, 6.071, 18.744], [1.822, 8.641, 23.762], [8.817, 3.391, 23.757], [0.064, 3.421, 21.8], [0.461, 5.793, 16.498], [2.846, 8.504, 16.466], [0.118, 8.358, 19.449], [8.796, 7.396, 20.188], [7.067, 3.424, 21.805], [7.069, 0.9, 22.007], [8.82, 8.642, 23.77], [9.05, 4.392, 19.598], [1.299, 9.265, 17.938], [7.067, 4.68, 23.389], [7.153, 3.157, 19.628], [3.579, 8.928, 19.782], [6.941, 7.524, 18.266], [8.823, 0.584, 23.818], [4.987, 0.536, 17.983], [1.712, 2.415, 20.26], [3.65, 4.88, 19.111], [0.168, 0.89, 15.612], [7.879, 2.972, 17.614], [3.577, 8.673, 21.811], [2.157, 6.603, 16.617], [8.82, 7.269, 22.298], [6.24, 7.82, 13.43], [5.087, 8.798, 13.871], [8.763, 3.352, 15.244], [6.134, 3.076, 15.165], [9.678, 9.31, 14.133], [1.23, 4.786, 14.672], [0.824, 5.87, 13.307], [10.259, 3.834, 17.221], [1.421, 8.994, 15.09], [0.185, 0.83, 12.977], [6.938, 0.357, 13.448], [8.773, 0.646, 18.87], [4.308, 8.184, 15.01], [3.898, 4.103, 14.614], [8.456, 5.321, 16.762], [9.115, 9.735, 19.479], [5.78, 10.081, 14.241], [8.759, 3.79, 16.682], [0.275, 8.241, 14.432], [7.613, 2.772, 14.31], [5.322, 4.337, 15.325], [5.105, 5.001, 16.656]]}, "structure_after_r2SCAN": {"cell_angstrom": [10.5, 10.5, 29.0], "elements": "O O O O O Si O Si O O O O Si O Si O Si O Si O O O O Si O Si Si Si O Si O O O Si O Si Si O Si Si O O Si O O Si O Si O O O O O O O Si Si O O O O Si O O O O O O Si O O Si O Hf O O O O Hf Hf O O Hf O O Hf O O Hf O Hf O O O O O Hf O Hf O O O O O O O Hf O O O Hf Hf Hf O O Hf O Hf Hf O O O Hf Hf Hf O O O O O O Hf Hf Hf O O Hf O O O O O O Hf O P O O O O Be O O O Be Be O O O O O P P Be P O", "tags": "0001011101010110011000000001011011100000001011011100110001011111101111011222212112112211212122221211222212212112211212122211112221121112111112121111111111111111111111", "positions_angstrom": [[1.98, 3.914, 7.939], [7.871, 2.614, 8.057], [5.545, 5.747, 6.561], [5.336, 8.049, 10.404], [4.013, 0.08, 5.981], [1.108, 1.576, 12.108], [3.118, 6.705, 10.815], [10.331, 4.3, 11.289], [9.98, 6.447, 5.179], [7.481, 3.068, 12.716], [4.756, 4.007, 8.329], [5.524, 1.798, 9.873], [0.583, 4.335, 8.669], [7.006, 9.949, 9.628], [3.857, 8.15, 11.032], [0.914, 9.46, 8.919], [7.845, 2.907, 6.442], [0.268, 2.79, 11.473], [2.134, 10.376, 9.546], [8.814, 4.104, 5.921], [8.344, 1.584, 5.607], [6.611, 7.559, 8.238], [1.002, 4.284, 5.526], [5.262, 9.753, 6.597], [1.362, 9.98, 6.405], [8.335, 0.04, 6.129], [10.143, 5.045, 6.02], [9.713, 0.192, 14.202], [5.351, 8.254, 5.974], [6.133, 6.031, 13.14], [8.137, 0.683, 14.049], [2.798, 0.661, 8.233], [10.058, 5.122, 12.561], [6.74, 0.811, 10.502], [2.159, 2.287, 13.161], [9.176, 7.733, 5.818], [5.084, 4.227, 6.759], [10.095, 8.07, 7.115], [2.203, 3.553, 6.351], [0.196, 9.522, 7.47], [6.27, 3.27, 6.191], [4.989, 9.603, 8.184], [2.393, 3.76, 13.819], [9.394, 0.018, 7.384], [8.209, 1.56, 10.325], [5.096, 3.379, 9.791], [2.123, 1.965, 6.046], [3.508, 5.282, 11.493], [0.87, 7.187, 13.246], [6.375, 4.133, 10.418], [6.756, 10.362, 6.468], [8.835, 9.25, 5.2], [4.032, 8.624, 12.594], [6.415, 0.417, 11.982], [10.26, 2.956, 8.842], [2.582, 0.539, 6.633], [6.294, 7.138, 6.691], [3.091, 9.287, 10.229], [7.734, 7.048, 6.01], [4.806, 5.648, 12.342], [8.787, 4.054, 10.524], [7.449, 4.177, 11.628], [7.4, 5.68, 12.224], [2.327, 4.861, 12.541], [1.754, 0.867, 10.777], [10.331, 5.324, 7.622], [3.8, 3.93, 10.64], [0.721, 5.002, 10.118], [8.766, 2.705, 9.387], [6.039, 5.202, 14.504], [3.7, 4.014, 5.943], [6.017, 8.78, 9.142], [7.077, -0.158, 18.336], [1.699, 6.674, 22.204], [5.197, -0.008, 23.732], [-0.051, 0.305, 21.906], [5.196, 2.799, 23.67], [3.337, 10.038, 16.569], [8.7, 1.424, 22.199], [3.367, 2.392, 19.306], [3.177, -0.122, 19.068], [1.697, -0.008, 23.727], [4.847, 5.629, 18.496], [10.114, 0.703, 18.201], [5.201, 8.052, 23.678], [5.2, 6.676, 22.209], [1.87, 2.088, 17.776], [5.29, 9.308, 19.683], [3.45, 9.34, 23.304], [1.78, 7.207, 20.084], [-0.049, 9.342, 23.302], [9.997, 6.872, 15.255], [3.449, 0.306, 21.912], [8.7, 5.239, 23.729], [5.194, 5.238, 23.732], [6.953, 8.084, 21.727], [1.317, 0.329, 17.143], [-0.051, 5.558, 21.91], [7.098, 8.487, 19.56], [4.96, 6.776, 20.132], [1.698, 5.238, 23.725], [3.449, 5.559, 21.909], [1.695, 2.799, 23.665], [6.948, 5.56, 21.917], [4.681, 1.922, 17.749], [3.442, 2.828, 21.715], [-0.054, 4.088, 23.294], [3.948, 7.474, 17.936], [-0.051, 8.079, 21.724], [6.441, 4.469, 19.062], [-0.11, 2.392, 19.256], [3.445, 4.088, 23.296], [5.198, 1.424, 22.203], [8.632, 1.387, 19.995], [10.138, 6.287, 18.113], [6.95, 9.342, 23.308], [5.27, 1.701, 20.09], [1.698, 1.424, 22.196], [8.198, 5.545, 18.689], [1.702, 8.05, 23.673], [8.698, 2.8, 23.668], [-0.056, 2.83, 21.711], [0.295, 5.41, 16.423], [2.744, 8.081, 16.472], [0.018, 7.839, 19.407], [8.685, 6.87, 20.113], [6.947, 2.833, 21.717], [6.949, 0.309, 21.918], [8.701, 8.051, 23.681], [8.915, 3.864, 19.531], [1.253, 8.792, 17.924], [6.947, 4.089, 23.301], [7.005, 2.587, 19.508], [3.472, 8.412, 19.723], [6.828, 7.013, 18.226], [8.704, -0.007, 23.729], [4.922, 0.064, 17.989], [1.577, 1.849, 20.166], [3.518, 4.331, 19.054], [0.072, 0.56, 15.5], [7.823, 2.488, 17.481], [3.458, 8.082, 21.722], [2.001, 6.188, 16.518], [8.7, 6.678, 22.21], [6.179, 7.622, 13.416], [4.986, 8.555, 13.851], [8.755, 2.97, 15.137], [6.099, 2.78, 14.978], [9.642, 9.007, 13.989], [1.165, 4.492, 14.578], [0.787, 5.62, 13.317], [10.199, 3.404, 17.151], [1.299, 8.697, 15.135], [0.089, 0.616, 12.868], [6.808, 0.124, 13.402], [8.679, 0.14, 18.807], [4.207, 7.878, 14.941], [3.872, 3.825, 14.481], [8.359, 4.865, 16.682], [9.027, 9.223, 19.384], [5.65, 9.858, 14.192], [8.71, 3.344, 16.599], [0.209, 7.942, 14.395], [7.581, 2.514, 14.199], [5.277, 4.016, 15.225], [5.014, 4.558, 16.59]]}, "run_times": ["melt and quench of 2 cells with the learned potential PET-MAD, 64 runs (166 atoms): 2,256 to 5,092 s each on 4 vCPUs (AMD EPYC, Intel Xeon).", "r²SCAN relaxation, 126 runs (166 atoms): 120 to 810 s each on 16 vCPUs (AMD EPYC, Intel Xeon).", "HSE06 single point, 4 runs (166 atoms): 592 to 668 s each on 16 vCPUs (AMD EPYC, Intel Xeon)."]}